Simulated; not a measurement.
{"formula": "FeNiB", "space_group": "Pnma", "property": "electric field gradients and quadrupole couplings", "method": {"name": "r²SCAN", "program": "our DFT code", "known_error": "In our tests on 74 crystals, none a known magnet or with a U, 83 quadrupole couplings lay typically 10% from the measured ones, but small ones can be far off, and in four salts with nearly degenerate d orbitals Fe's Mössbauer splittings were mostly 1.6 to 3 times too large."}, "notes": ["The gradients are for atoms at rest. Vzz is the tensor's principal value of largest size. A coupling is the size of eQVzz/h, for the isotope's tabulated quadrupole moment Q (Stone, IAEA, INDC(NDS)-0833, 2021).", "The gradient at Ni is less sure than the known error says. In our repeats of gradients over 0.3 × 10²¹ V/m² that passed our other checks, our DFT code's and VASP's sizes differed by over a quarter at 17 of 48 sites of Ni and 12 of 44 of Ir, against 4% of all others.", "The gradients are those of the magnetic state, whose order, uneven filling of the orbitals or slight distortion can give a site a gradient or an asymmetry that the structure's symmetry forbids. Where it makes a site's atoms differ, the largest is given. An NQR line leaves out the hyperfine field of that order, which would split it.", "The remaining notes are on the crystal's structure and ground state.", "r²SCAN puts the magnetic metals Cr, Fe and Co too low in energy beside many of their compounds, so one that has been made can seem unstable, most of all where that element is among its competing phases.", "r²SCAN can give a metal moments that are too large, or that the real one lacks, and can choose the wrong order."], "caution": "Some of these results are doubtful; see the notes after them.", "structure": {"cell": {"a": 5.522, "b": 3.096, "c": 6.334}, "sites": [["Fe", "4c", 0.0255, 0.25, 0.1646], ["Ni", "4c", 0.146, 0.25, 0.5633], ["B", "4c", 0.2667, 0.25, 0.8687]], "relaxed_in": "r²SCAN", "starting_structure": "a calculated one from the Open Quantum Materials Database"}, "values": {"sites": {"Fe": {"Vzz_1e21_V_per_m2": -1.88, "asymmetry": 0.59}, "Ni": {"Vzz_1e21_V_per_m2": 1.45, "asymmetry": 0.31, "isotope": "61Ni", "quadrupole_coupling_size_MHz": 5.7, "highest_NQR_line_MHz": 2.9}, "B": {"Vzz_1e21_V_per_m2": 0.32, "asymmetry": 0.72, "Vzz_axis": "at 84° to its shortest bond (to Ni)", "isotope": "11B", "quadrupole_coupling_size_MHz": 0.316, "highest_NQR_line_MHz": 0.171}}}, "ground_state": {"method": "r²SCAN", "program": "our DFT code", "energy_above_hull_meV_per_atom": 7, "magnetic_order": "ferromagnetic"}, "notes_on_the_results": {"notes": ["By Löwdin's projections, B's p orbital along the axis of Vzz holds 0.98 electrons, and the two across it 0.99 each on average. These counts move charge from anions to cations, so they compare only between sites with like neighbours, and to about 0.03 electron. In our tests an imbalance of under 0.2 electron followed the gradient poorly.", "At Fe and Ni, a coarser mesh of k-points may change the gradient by up to a quarter, or by 0.04 × 10²¹ V/m² where it is small."]}, "run_times": {"this_property": ["Our DFT code, r²SCAN single point with electric field gradients, 2 runs (12 atoms, spin-polarised): 36 s (840 k-points) and 61 s (1,680 k-points) on 16 vCPUs (AMD EPYC).", "Our DFT code, r²SCAN single point (12 atoms, 840 k-points, spin-polarised): 36 s on 16 vCPUs (AMD EPYC).", "Together these used 35 vCPU-minutes."]}}